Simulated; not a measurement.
{"formula": "CaMg2Pd", "space_group": "Cmcm", "property": "plasma frequency and Fermi velocity", "method": {"name": "r²SCAN", "program": "The DFT code and BoltzTraP2 26.3.1", "known_error": "In our tests on 28 metals, its plasma frequencies missed the measured ones by 13% in the median and were mostly too high, most of all in the magnets Fe and FeSn, at 1.7 and 2.6 times the measured."}, "notes": ["BoltzTraP2 interpolated the bands from 460 irreducible k-points. The sums over the Fermi surface are at 300 K, without spin–orbit coupling. The plasma frequency is Drude's, unscreened. All electrons are taken to have one mean free path λ, which isn't calculated. Correlations that make electrons heavier are left out."], "values": {"plasma_frequency_eV": 5.25, "rms_fermi_velocity_1e5_m_per_s": 6.67, "resistivity_times_mean_free_path_1e-16_ohm_m2": 13.2, "lowest_plasma_frequency_eV": 4.49, "highest_plasma_frequency_eV": 6.27, "resistivity_times_mean_free_path_along_best_axis_1e-16_ohm_m2": 10.1, "resistivity_times_mean_free_path_along_worst_axis_1e-16_ohm_m2": 17.7}, "structure": {"cell": {"a": 4.258, "b": 10.631, "c": 8.154}, "sites": [["Ca", "4c", 0, 0.0572, 0.25], ["Mg", "8f", 0, 0.3434, 0.0579], ["Pd", "4c", 0, 0.7701, 0.25]], "relaxed_in": "r²SCAN", "starting_structure": "a calculated one, made by putting other elements into a structure from the Materials Project or the Crystallography Open Database and relaxing it with the learned potential PET-OMat"}, "ground_state": {"method": "r²SCAN", "program": "dft", "energy_above_hull_meV_per_atom": 0, "magnetic_order": "none"}, "notes_on_the_results": {"notes": ["The plasma frequency is 6.27 eV along c, 4.80 along a and 4.49 along b, with a root mean square of 5.25. On their own k-mesh, these sums have 0.55 states per eV and atom at the Fermi level.", "The resistivity times λ is 10.1 × 10⁻¹⁶ Ω m² along c, 13.8 along a and 17.7 along b, with a harmonic mean of 13.2."]}, "run_times": {"this_property": ["r²SCAN single point with band energies (8 atoms, 240 k-points, bands at 88 k-points): 17 s on 4 vCPUs (AMD EPYC).", "r²SCAN single point with band energies, 4 runs (8 atoms, 240 k-points): from 12 s (bands at 204 k-points) to 15 s (bands at 320 k-points) on 16 vCPUs (AMD EPYC), summing to 54 s.", "BoltzTraP2, band interpolation and Boltzmann transport, 3 runs (8 atoms, 6 bands): from 8 s (88 irreducible k-points) to 11 s (460 irreducible k-points) on 4 vCPUs (Intel Xeon), summing to 28 s.", "Together these used 17 vCPU-minutes."]}}